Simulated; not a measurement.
{"series": "Ions by the loss of SH from SiFₙ(SH), in the gas", "what_changes": "the number of F ligands, n", "about": "These values are gathered from the members' own records, and the series may have further members that aren't given here. A pair of members is compared in the methods that have both. The methods disagree on it if two put it in opposite orders, each by more than any stated margin, and it's otherwise too close to tell if one is within that margin. Signs are counted likewise. A percentage is null where the mean size is within the margin. Agreement between methods doesn't show that they're right.", "quantities": [{"quantity": "the threshold at 0 K of dissociative attachment, with the electron on what is lost, in eV", "methods_and_checks": ["A threshold is the least energy that an electron has to bring for the parts at rest, with no barrier or resonance calculated, and a negative one means that the step gives out energy. Single points in PySCF, in a triple-zeta basis with diffuse functions (quadruple zeta for CCSD(T)), on ωB97X-D3(BJ) structures, with a shared spin–orbit shift and, unless the value is vertical, zero-point energy. A member may never have been made. Each ion has the lowest form that any start reached. Other isomers weren't searched for, and may lie lower. Thresholds of attachment aren't checked against measurements."], "members": [{"member": "e⁻ + SiF(SH) → SiF + SH⁻", "ωB97M-V": 1.54, "PBE0-D3(BJ)": 1.53, "r²SCAN-D4": 1.52, "B2GP-PLYP-D3(BJ)": 1.5, "CCSD(T)": 1.47}, {"member": "e⁻ + SiF2(SH) → SiF2 + SH⁻", "ωB97M-V": -0.67, "PBE0-D3(BJ)": -0.24, "r²SCAN-D4": -0.13, "B2GP-PLYP-D3(BJ)": -0.4, "CCSD(T)": -0.53}, {"member": "e⁻ + SiF3(SH) → SiF3 + SH⁻", "ωB97M-V": 1.93, "PBE0-D3(BJ)": 1.84, "r²SCAN-D4": 1.77, "B2GP-PLYP-D3(BJ)": 1.87, "CCSD(T)": 1.9}], "agreement": {"margin": 0.05, "all methods": {"on_each_member's_sign": {"agree": 3, "disagree": 0}, "on_each_pair's_order": {"agree": 3, "disagree": 0}}, "PBE0-D3(BJ) against ωB97M-V": {"on_each_member's_sign": {"agree": 3, "disagree": 0}, "on_each_pair's_order": {"agree": 3, "disagree": 0}, "mean_difference": 0.11, "mean_absolute_difference_as_percent_of_the_mean_size": 12.8, "mean_absolute_difference_in_changes_between_members_as_percent_of_their_mean_size": 20.0}, "r²SCAN-D4 against ωB97M-V": {"on_each_member's_sign": {"agree": 3, "disagree": 0}, "on_each_pair's_order": {"agree": 3, "disagree": 0}, "mean_difference": 0.12, "mean_absolute_difference_as_percent_of_the_mean_size": 17.4, "mean_absolute_difference_in_changes_between_members_as_percent_of_their_mean_size": 26.9}, "B2GP-PLYP-D3(BJ) against ωB97M-V": {"on_each_member's_sign": {"agree": 3, "disagree": 0}, "on_each_pair's_order": {"agree": 3, "disagree": 0}, "mean_difference": 0.0567, "mean_absolute_difference_as_percent_of_the_mean_size": 8.9, "mean_absolute_difference_in_changes_between_members_as_percent_of_their_mean_size": 12.7}, "CCSD(T) against ωB97M-V": {"on_each_member's_sign": {"agree": 3, "disagree": 0}, "on_each_pair's_order": {"agree": 3, "disagree": 0}, "mean_difference": 0.0133, "mean_absolute_difference_as_percent_of_the_mean_size": 5.8, "mean_absolute_difference_in_changes_between_members_as_percent_of_their_mean_size": 8.1}}}, {"quantity": "the threshold at 0 K of dissociative ionisation, in eV", "methods_and_checks": ["A threshold is the least energy that an electron has to bring for the parts at rest, with no barrier or resonance calculated, and a negative one means that the step gives out energy. Single points in PySCF, in a triple-zeta basis with diffuse functions (quadruple zeta for CCSD(T)), on ωB97X-D3(BJ) structures, with a shared spin–orbit shift and, unless the value is vertical, zero-point energy. A member may never have been made. Each ion has the lowest form that any start reached. Other isomers weren't searched for, and may lie lower. The check that follows covers only the members that are marked as within it. On 16 measured thresholds of dissociative ionisation (of halomethanes, three hydrides and three carbonyls), ωB97M-V is off by a mean of 0.25 eV (2.1%), which passes the limit of 3% that was set beforehand, as do its trends."], "members": [{"member": "e⁻ + SiF(SH) → SiF⁺ + SH + 2 e⁻", "ωB97M-V": 10.97, "PBE0-D3(BJ)": 11.25, "r²SCAN-D4": 11.29, "B2GP-PLYP-D3(BJ)": 11.02, "CCSD(T)": 11.08}, {"member": "e⁻ + SiF2(SH) → SiF2⁺ + SH + 2 e⁻", "ωB97M-V": 12.39, "PBE0-D3(BJ)": 12.57, "r²SCAN-D4": 12.52, "B2GP-PLYP-D3(BJ)": 12.41, "CCSD(T)": 12.48}, {"member": "e⁻ + SiF3(SH) → SiF3⁺ + SH + 2 e⁻", "ωB97M-V": 13.2, "PBE0-D3(BJ)": 13.27, "r²SCAN-D4": 13.22, "B2GP-PLYP-D3(BJ)": 13.16, "CCSD(T)": 13.22}], "agreement": {"margin": 0.05, "all methods": {"on_each_member's_sign": {"agree": 3, "disagree": 0}, "on_each_pair's_order": {"agree": 3, "disagree": 0}}, "PBE0-D3(BJ) against ωB97M-V": {"on_each_member's_sign": {"agree": 3, "disagree": 0}, "on_each_pair's_order": {"agree": 3, "disagree": 0}, "mean_difference": 0.177, "mean_absolute_difference_as_percent_of_the_mean_size": 1.4, "mean_absolute_difference_in_changes_between_members_as_percent_of_their_mean_size": 9.4}, "r²SCAN-D4 against ωB97M-V": {"on_each_member's_sign": {"agree": 3, "disagree": 0}, "on_each_pair's_order": {"agree": 3, "disagree": 0}, "mean_difference": 0.157, "mean_absolute_difference_as_percent_of_the_mean_size": 1.3, "mean_absolute_difference_in_changes_between_members_as_percent_of_their_mean_size": 13.5}, "B2GP-PLYP-D3(BJ) against ωB97M-V": {"on_each_member's_sign": {"agree": 3, "disagree": 0}, "on_each_pair's_order": {"agree": 3, "disagree": 0}, "mean_difference": 0.01, "mean_absolute_difference_as_percent_of_the_mean_size": 0.3, "mean_absolute_difference_in_changes_between_members_as_percent_of_their_mean_size": 4.0}, "CCSD(T) against ωB97M-V": {"on_each_member's_sign": {"agree": 3, "disagree": 0}, "on_each_pair's_order": {"agree": 3, "disagree": 0}, "mean_difference": 0.0733, "mean_absolute_difference_as_percent_of_the_mean_size": 0.6, "mean_absolute_difference_in_changes_between_members_as_percent_of_their_mean_size": 4.0}}}, {"quantity": "the threshold at 0 K of dissociative attachment, with the electron on what remains, in eV", "methods_and_checks": ["A threshold is the least energy that an electron has to bring for the parts at rest, with no barrier or resonance calculated, and a negative one means that the step gives out energy. Single points in PySCF, in a triple-zeta basis with diffuse functions (quadruple zeta for CCSD(T)), on ωB97X-D3(BJ) structures, with a shared spin–orbit shift and, unless the value is vertical, zero-point energy. A member may never have been made. Each ion has the lowest form that any start reached. Other isomers weren't searched for, and may lie lower. Thresholds of attachment aren't checked against measurements."], "members": [{"member": "e⁻ + SiF(SH) → SiF⁻ + SH", "ωB97M-V": 3.06, "PBE0-D3(BJ)": 2.77, "r²SCAN-D4": 2.7, "B2GP-PLYP-D3(BJ)": 2.91, "CCSD(T)": 2.89}, {"member": "e⁻ + SiF2(SH) → SiF2⁻ + SH", "ωB97M-V": 1.4, "PBE0-D3(BJ)": 1.5, "r²SCAN-D4": 1.58, "B2GP-PLYP-D3(BJ)": 1.5, "CCSD(T)": 1.47}, {"member": "e⁻ + SiF3(SH) → SiF3⁻ + SH", "ωB97M-V": 1.65, "PBE0-D3(BJ)": 1.74, "r²SCAN-D4": 1.81, "B2GP-PLYP-D3(BJ)": 1.74, "CCSD(T)": 1.76}], "agreement": {"margin": 0.05, "all methods": {"on_each_member's_sign": {"agree": 3, "disagree": 0}, "on_each_pair's_order": {"agree": 3, "disagree": 0}}, "PBE0-D3(BJ) against ωB97M-V": {"on_each_member's_sign": {"agree": 3, "disagree": 0}, "on_each_pair's_order": {"agree": 3, "disagree": 0}, "mean_difference": -0.0333, "mean_absolute_difference_as_percent_of_the_mean_size": 7.9, "mean_absolute_difference_in_changes_between_members_as_percent_of_their_mean_size": 23.5}, "r²SCAN-D4 against ωB97M-V": {"on_each_member's_sign": {"agree": 3, "disagree": 0}, "on_each_pair's_order": {"agree": 3, "disagree": 0}, "mean_difference": -0.00667, "mean_absolute_difference_as_percent_of_the_mean_size": 11.5, "mean_absolute_difference_in_changes_between_members_as_percent_of_their_mean_size": 32.5}, "B2GP-PLYP-D3(BJ) against ωB97M-V": {"on_each_member's_sign": {"agree": 3, "disagree": 0}, "on_each_pair's_order": {"agree": 3, "disagree": 0}, "mean_difference": 0.0133, "mean_absolute_difference_as_percent_of_the_mean_size": 5.6, "mean_absolute_difference_in_changes_between_members_as_percent_of_their_mean_size": 15.1}, "CCSD(T) against ωB97M-V": {"on_each_member's_sign": {"agree": 3, "disagree": 0}, "on_each_pair's_order": {"agree": 3, "disagree": 0}, "mean_difference": 0.00333, "mean_absolute_difference_as_percent_of_the_mean_size": 5.7, "mean_absolute_difference_in_changes_between_members_as_percent_of_their_mean_size": 16.9}}}]}